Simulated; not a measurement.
{"formula": "La2Mg5", "space_group": "Ibam", "property": "plasma frequency and Fermi velocity", "method": {"name": "r²SCAN", "program": "The DFT code and BoltzTraP2 26.3.1", "known_error": "In our tests on 28 metals, its plasma frequencies missed the measured ones by 13% in the median and were mostly too high, most of all in the magnets Fe and FeSn, at 1.7 and 2.6 times the measured."}, "notes": ["BoltzTraP2 interpolated the bands from 4752 irreducible k-points. The sums over the Fermi surface are at 300 K, without spin–orbit coupling. The plasma frequency is Drude's, unscreened. All electrons are taken to have one mean free path λ, which isn't calculated. Correlations that make electrons heavier are left out."], "structure": {"cell": {"a": 7.471, "b": 14.735, "c": 7.258}, "sites": [["La", "8j", 0.2072, 0.3901, 0], ["Mg", "4a", 0, 0, 0.25], ["Mg", "8g", 0, 0.2363, 0.25], ["Mg", "8j", 0.2442, 0.1297, 0]], "relaxed_in": "r²SCAN", "starting_structure": "a calculated one from the Alexandria database"}, "values": {"plasma_frequency_eV": 1.71, "rms_fermi_velocity_1e5_m_per_s": 2.66, "resistivity_times_mean_free_path_1e-16_ohm_m2": 49.4, "lowest_plasma_frequency_eV": 1.67, "highest_plasma_frequency_eV": 1.74, "resistivity_times_mean_free_path_along_best_axis_1e-16_ohm_m2": 48.4, "resistivity_times_mean_free_path_along_worst_axis_1e-16_ohm_m2": 50.1}, "ground_state": {"method": "r²SCAN", "program": "dft", "energy_above_hull_meV_per_atom": 91, "magnetic_order": "none"}, "notes_on_the_results": {"notes": ["The plasma frequency is 1.74 eV along b, 1.72 along a and 1.67 along c, with a root mean square of 1.71. On their own k-mesh, these sums have 0.45 states per eV and atom at the Fermi level.", "The resistivity times λ is 48.4 × 10⁻¹⁶ Ω m² along a, 49.6 along c and 50.1 along b, with a harmonic mean of 49.4."]}, "run_times": {"this_property": ["r²SCAN single point with band energies, 13 runs (14 atoms, 128 k-points): from 10 s (bands at 110 k-points) to 5.1 min (bands at 1,584 k-points) on 16 vCPUs, summing to 13 min.", "BoltzTraP2, band interpolation and Boltzmann transport, 5 runs (14 atoms, 8 bands): from 3 s (110 irreducible k-points) to 13 s (1,634 irreducible k-points) on 4 vCPUs (Intel Xeon), summing to 27 s.", "BoltzTraP2, band interpolation and Boltzmann transport (14 atoms, 8 bands, 4,752 irreducible k-points): 65 s on 32 vCPUs (Intel Xeon).", "Together these used 4.1 vCPU-hours."]}}